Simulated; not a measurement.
{"formula": "CsAs2Se3", "space_group": "Pnma", "property": "point defect", "of": {"defect": "I on Se's site", "site": ["Se", "4c", 0.0945, 0.25, 0.5936]}, "method": {"name": "DD-RSH-CAM supercell at one k-point, with the atoms held where r²SCAN+rVV10 left them after a search in PBEsol, and corrected for its size", "program": "VASP 6.6.1, with our DFT code for the band gap and the permittivities, and pydefect 0.10.1 for the correction", "known_error": "Seventeen donors' levels were 0.19 eV from measured ones on average, but the six deeper than 0.1 eV were 0.4 off and the worst 1.7."}, "notes": ["Charges from +1 to −1 were calculated, in a supercell of 96 atoms whose images lie 14.9 Å apart. There, at one mean-value k-point, away from Γ, VASP relaxed twelve defect structures with PBEsol, and then, with r²SCAN+rVV10, the best at each charge that the defect held. A relaxation stops, often at its first step in the second functional, once it is predicted to gain under 4 meV more in the first or 8 meV in the second, and that gain is counted. One that runs out of steps may have up to 50 meV left. The size correction (after Kumagai and Oba) uses a static permittivity of 10.2 to 16.5 by axis. Of three sites it is on the one that is lowest at a charge of +1, by 0.14 and 0.22 eV in PBEsol. Its other charges were started only there, and on another site its levels may differ. Of the four sites that Se has, only three were calculated.", "Only the nearest neighbours are listed, so longer bonds may be left out.", "The remaining notes are on the crystal's structure and ground state.", "The gap in r²SCAN+rVV10 is typically 20 to 30% too narrow, by our tests."], "caution": "Some of these results are doubtful; see the notes after them.", "structure": {"cell": {"a": 14.734, "b": 7.474, "c": 13.357}, "sites": [["Cs", "4c", 0.0808, 0.25, 0.0964], ["Cs", "4c", 0.4061, 0.25, 0.0886], ["As", "4c", 0.2896, 0.25, 0.434], ["As", "4c", 0.4852, 0.25, 0.7785], ["As", "8d", 0.2439, 0.5812, 0.2275], ["Se", "4c", 0.0945, 0.25, 0.5936], ["Se", "4c", 0.3918, 0.25, 0.57], ["Se", "8d", 0.1151, 0.5117, 0.3372], ["Se", "8d", 0.1396, 0.0085, 0.8545]], "relaxed_in": "r²SCAN+rVV10", "starting_structure": "a calculated one from the Materials Project"}, "values": {"host_band_gap_eV": 2.35, "stable_charges": [1, 0, -1], "transition_levels": [{"charges": "+1/0", "above_valence_band_eV": 1.52, "below_conduction_band_eV": 0.83}, {"charges": "0/-1", "above_valence_band_eV": 1.58, "below_conduction_band_eV": 0.77}]}, "ground_state": {"method": "r²SCAN+rVV10", "program": "our DFT code", "energy_above_hull_meV_per_atom": 0, "magnetic_order": "none"}, "notes_on_the_results": {"notes": ["VASP then ran DD-RSH-CAM on three of the defect's structures and on the perfect cell, with the atoms held. Those are the states that were stable in r²SCAN or might become so, and the hybrid hasn't tested any other charge. The valence-band top is the perfect cell's highest level, moved by r²SCAN's step from its k-point to the true top, and the gap of 2.4 eV is DD-RSH-CAM's by our DFT code. DD-RSH-CAM's share of exact exchange falls from 100% at short range to 14% at long range, which is the inverse of the crystal's electronic permittivity, and is half way between at 0.4 Å.", "As the Fermi level rises through the gap, the defect's charge goes from +1 to 0, then −1. (+1/0) lies 1.52 eV above the valence-band top and 0.83 eV below the conduction-band bottom. (0/−1) lies 1.58 eV above the valence-band top and 0.77 eV below the conduction-band bottom.", "Counting from the valence-band top, the study from r²SCAN+rVV10's energies, in HSE06's gap of 2.1 eV, has (+1/0) at 1.21 eV; (0/−1) at 1.35 eV. That puts (+1/0) 0.87 eV and (0/−1) 0.73 eV below HSE06's conduction-band bottom.", "At a charge of +1, it has 1 As at 2.75 Å, where Se had 1 As at 2.35 Å. At a charge of 0, with one unpaired electron and 62% of the atoms' spin on two As, it has 4 As at 3.11 to 3.40 Å, 3 Cs at 3.76 to 3.79 Å and 2 Se at 3.77 Å, where Se had 4 As at 2.35 to 3.58 Å, 3 Cs at 3.69 to 3.74 Å and 2 Se at 3.96 Å, and lies 0.3 Å off the site. At a charge of −1, it has 4 As at 3.27 to 3.35 Å, 2 Se at 3.73 Å and 3 Cs at 3.74 to 3.79 Å, where Se had 3 As at 2.35 to 3.23 Å and 3 Cs at 3.69 to 3.74 Å, and lies 0.4 Å off the site.", "The charge 0 is stable by only 0.03 eV, which is within this method's error, so it may not be stable at all."]}, "run_times": {"this_property": ["Our DFT code, r²SCAN DFPT permittivity and Born charges with their ground state (48 atoms, 12 k-points, further k-points of its own for the field's response): 2.1 min on 16 vCPUs (AMD EPYC).", "Our DFT code, RPA@r²SCAN dielectric matrix at one q-point with its ground state (48 atoms, 2 k-points, 6,136 empty bands, 100 eV screening cutoff): 96 min on 16 vCPUs (Intel Xeon).", "Our DFT code, DD-RSH-CAM single point (48 atoms, 4 k-points): 14 min on 32 vCPUs (Intel Xeon).", "Our DFT code, DD-RSH-CAM's screened stand-in single point with band energies (48 atoms, 4 k-points, bands at 3 k-points): 3.2 h on 32 vCPUs (Intel Xeon).", "Our DFT code, r²SCAN single point, 2 runs (48 atoms): 22 s (12 k-points) and 33 s (45 k-points) on 16 vCPUs (AMD EPYC).", "Our DFT code, r²SCAN single point with band energies, 3 runs (48 atoms): from 36 s (16 k-points, bands at 4 k-points) to 1.9 min (12 k-points, bands at 57 k-points) on 16 vCPUs (AMD EPYC), summing to 4.0 min.", "Our DFT code, HSE06 single point with band energies (48 atoms, 4 k-points, bands at 3 k-points): 1.9 h on 32 vCPUs (AMD EPYC).", "Our DFT code, r²SCAN DFPT Γ-point phonons, permittivity and Born charges with their ground state (48 atoms, 12 k-points, further k-points of its own for the field's response): 8.6 min on 16 vCPUs (AMD EPYC).", "pydefect, finite-size charge corrections, 13 runs: 2 to 3 s each on 4 vCPUs, summing to 29 s.", "Its runs, timed or not, include those on the perfect crystal, and the semilocal search for the defect's structures."]}}